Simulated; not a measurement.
{"formula": "Ga7AlO12", "space_group": "P-1", "property": "point defect", "of": {"defect": "Al vacancy"}, "method": {"name": "HSE06 supercell at one k-point, with the atoms held where r²SCAN left them after a search in PBEsol, and corrected for its size", "program": "VASP 6.6.1, with our DFT code for the band gap and the permittivities, and pydefect 0.10.1 for the correction", "known_error": "This sort of defect wasn't checked systematically, but donors' levels deeper than 0.1 eV were 0.3 eV from measured ones on average, and anion vacancies' 0.5 eV; it binds localised holes less deeply than our study in r²SCAN, by up to 2 eV in the widest gaps."}, "notes": ["Charges from +3 to −3 were calculated, in a supercell of 120 atoms whose images lie 9.7 Å apart. There, at one mean-value k-point, away from Γ, VASP relaxed 67 defect structures with PBEsol, and then, with r²SCAN, the best at each charge that the defect held. A relaxation stops, often at its first step in the second functional, once it is predicted to gain under 4 meV more in the first or 8 meV in the second, and that gain is counted. One that runs out of steps may have up to 50 meV left. The size correction (after Kumagai and Oba) uses a static permittivity of 9.6 to 12.1 by axis.", "The remaining notes are on the crystal's structure and ground state.", "The gap in r²SCAN is typically 20 to 30% too narrow, by our tests."], "caution": "Some of these results are doubtful; see the notes after them.", "values": {"stable_charges": null, "transition_levels": null}, "structure": {"cell": {"a": 7.48, "b": 7.593, "c": 8.363, "alpha": 72.73, "beta": 75.3, "gamma": 67.4}, "sites": [["Ga", "2i", 0.0273, 0.291, 0.2881], ["Ga", "2i", 0.0935, 0.0899, 0.7048], ["Ga", "2i", 0.1635, 0.6586, 0.0444], ["Ga", "2i", 0.2259, 0.4576, 0.4614], ["Ga", "2i", 0.2768, 0.0415, 0.0368], ["Ga", "2i", 0.3427, 0.8434, 0.4545], ["Ga", "2i", 0.4102, 0.4113, 0.7969], ["Al", "2i", 0.4709, 0.21, 0.2102], ["O", "2i", 0.0376, 0.3103, 0.5267], ["O", "2i", 0.0516, 0.276, 0.0557], ["O", "2i", 0.1235, 0.8831, 0.618], ["O", "2i", 0.1249, 0.8677, 0.1315], ["O", "2i", 0.197, 0.4721, 0.6954], ["O", "2i", 0.2207, 0.4358, 0.2195], ["O", "2i", 0.2924, 0.0622, 0.2753], ["O", "2i", 0.3099, 0.0189, 0.8047], ["O", "2i", 0.3752, 0.6338, 0.3697], ["O", "2i", 0.3802, 0.6229, 0.878], ["O", "2i", 0.4496, 0.2231, 0.4359], ["O", "2i", 0.4619, 0.1936, 0.9779]], "relaxed_in": "r²SCAN", "starting_structure": "an ordered model of a disordered alloy, made by putting other elements into a structure from the Materials Project or the Crystallography Open Database and relaxing it with the learned potential PET-OMat"}, "ground_state": {"method": "r²SCAN", "program": "our DFT code", "energy_above_hull_meV_per_atom": 2, "magnetic_order": "none"}, "notes_on_the_results": {"notes": ["VASP then ran HSE06 on five of the defect's structures and on the perfect cell, with the atoms held. Those are the states that were stable in r²SCAN or might become so, and the hybrid hasn't tested any other charge. The valence-band top is the perfect cell's highest level, moved by r²SCAN's step from its k-point to the true top, and the gap of 4.4 eV is HSE06's by our DFT code.", "Its levels in HSE06 aren't settled, since not every run finished soundly.", "Counting from the valence-band top, the study from r²SCAN's energies, in the same gap, has (+2/+1) at 0.94 eV; (+1/−2) unsettled at 1.57 eV; (−2/−3) at 2.61 eV. That study's energy at a charge of −2 isn't plain r²SCAN's, whose self-interaction tends to spread a carrier. The trapped hole's energy is taken from its orbital, as calculated in the same structure without that carrier. Not all of that study's levels are settled.", "These further numbers aren't settled. By HSE06's own states, at +2, +1, −2 and −3, (+2/+1) lies 0.80 eV above the valence-band top, (+1/−2) lies 1.83 eV above the valence-band top and (−2/−3) lies 2.19 eV below the conduction-band bottom."]}, "run_times": {"this_property": ["Our DFT code, r²SCAN single point (40 atoms, 3×3×3 k-mesh): 16 s on 4 vCPUs (AMD EPYC 9R45).", "Our DFT code, HSE06 single point with band energies (40 atoms, 18 k-points, bands at 1 k-point): 4.1 min on 16 vCPUs (AMD EPYC).", "Our DFT code, r²SCAN single point with band energies (40 atoms, 48 k-points, bands at 4 k-points): 19 s on 16 vCPUs (AMD EPYC).", "Our DFT code, r²SCAN DFPT Γ-point phonons, permittivity and Born charges with their ground state (40 atoms, 3×3×3 k-mesh, further k-points of its own for the field's response): 4.3 min on 16 vCPUs (AMD EPYC).", "pydefect, finite-size charge corrections, 86 runs: 1 to 7 s each on 4 vCPUs, summing to 3.6 min.", "Its runs, timed or not, include those on the perfect crystal, and the semilocal search for the defect's structures."]}}